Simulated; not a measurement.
{"formula": "FeRuRhSi", "space_group": "F-43m", "property": "orbital make-up of the electronic states", "method": {"name": "r²SCAN, with Löwdin's projections of the states", "program": "our DFT code", "known_error": "In our tests on 61 crystals, our DFT code and VASP agreed within 0.05 eV on a centre and 1 point on a share nine times in ten, but another choice of orbitals often changes a share by 10 to 60% of itself, and typically moves a centre by 0.1 eV, or by 0.3 for an early metal's d and 0.7 for a metal's p."}, "notes": ["Our DFT code projects the states on free atoms' orbitals, made orthogonal by Löwdin's method, and our own script averages over energy, so counts and shares are approximate.", "A shell's centre is the mean energy of the middle 80% of its filled states, over all its element's atoms, and its marks are the means around their 10% and 90% points. Its count includes its share of the bonds, so a formally empty shell has one too.", "Energies are from the Fermi level, and states are counted down to −12 eV, or −17 for Si 3p. A shell may have gaps between its marks, so its centre is a mean and needn't be a level. Weight in a distant band can pull a mark far out, and the centre too.", "Densities of states are of both spins, and are converged to about 5%, except beside narrow peaks and in dips. Those at the Fermi level are averaged over about 0.1 eV, so beside a steep edge they take in its tail.", "The rest of the states lies in shells that aren't named, such as most elements' outer s, or in no orbital, as between the atoms. Most metals' empty p shells aren't projected on, so their neighbours' counts and shares take in part of that weight.", "The remaining notes are on the crystal's structure and ground state.", "r²SCAN puts the magnetic metals Cr, Fe and Co too low in energy beside many of their compounds, so one that has been made can seem unstable, most of all where that element is among its competing phases.", "r²SCAN can give a metal moments that are too large, or that the real one lacks, and can choose the wrong order."], "caution": "The crystal's structure or ground state is in some doubt; see the notes after the results.", "structure": {"cell": {"a": 5.894}, "sites": [["Fe", "4a", 0, 0, 0], ["Ru", "4c", 0.25, 0.25, 0.25], ["Rh", "4d", 0.75, 0.75, 0.75], ["Si", "4b", 0.5, 0.5, 0.5]], "relaxed_in": "r²SCAN", "starting_structure": "a calculated one from the Alexandria database"}, "values": {"filled_shells": {"Fe 3d": {"electrons_per_atom": 6.5, "centre_eV": -4.28, "lower_mark_eV": -6.3, "upper_mark_eV": -1.9}, "Ru 4d": {"electrons_per_atom": 7.6, "centre_eV": -3.39, "lower_mark_eV": -6.4, "upper_mark_eV": -1.4}, "Rh 4d": {"electrons_per_atom": 8.4, "centre_eV": -3.96, "lower_mark_eV": -6.4, "upper_mark_eV": -1.8}, "Si 3p": {"electrons_per_atom": 2.8, "centre_eV": -5.38, "lower_mark_eV": -7.4, "upper_mark_eV": -2.4}}, "states_at_the_fermi_level_per_eV_per_atom": 0.53, "mean_states_per_eV_per_atom_in_ranges_from_the_fermi_level": {"−1.5 to 0 eV": 0.34, "−0.3 to 0 eV": 0.26, "0 to 0.3 eV": 0.84, "0 to 1.5 eV": 1.02}, "shares_at_the_fermi_level_percent": {"Fe 3d": 53, "Rh 4d": 23, "Ru 4d": 11, "Si 3p": 7, "the rest": 7}, "states_at_the_fermi_level_per_eV_per_atom_of_its_element": {"Fe 3d": 1.11, "Ru 4d": 0.24, "Rh 4d": 0.47, "Si 3p": 0.14}}, "ground_state": {"method": "r²SCAN", "program": "our DFT code", "energy_above_hull_meV_per_atom": 15, "magnetic_order": "ferromagnetic"}, "notes_on_the_results": {"notes": ["Within 1.5 eV of the Fermi level the density of states, per eV and atom and averaged over about 0.1 eV, is highest (1.52) at +0.35 eV. It stays above half of that from +0.12 to +1.38 eV. Within 1.5 eV of the Fermi level it is lowest (0.082) at −0.35 eV.", "The remaining notes are on the crystal's structure and ground state.", "The ground state leaves out spin–orbit coupling, which is strong on Ru, and can change or remove the moments, and with them the order and any gap."]}, "run_times": {"this_property": ["Our DFT code, r²SCAN single point with density of states (4 atoms, 10×10×10 k-mesh, 19×19×19 k-mesh for the density of states, spin-polarised): 39 s on 4 vCPUs (AMD EPYC)."]}}